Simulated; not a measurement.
{"formula": "AuClF2", "space_group": "Pnna", "property": "spin–orbit splittings at the band edges", "method": {"name": "r²SCAN with spin–orbit coupling", "program": "dft", "known_error": "In our tests on 11 semiconductors with no atom heavier than tellurium, r²SCAN's split-off energies were typically 5% under the measured ones (in Carrier and Wei, arXiv:cond-mat/0403409), while its gaps are usually too narrow, and its spin splittings have had only one test against measurement (Sakano et al., arXiv:1205.3005)."}, "notes": ["The bands, and so the gap, were made self-consistent with spin–orbit coupling, with no atom moved.", "The crystal has an inversion, which with time reversal keeps every level twofold, so no band's spins are split.", "The remaining notes are on the crystal's structure and ground state.", "In our tests on compounds of Rh, Ir, Pd, Pt or Au with oxygen or a halogen, the gap in r²SCAN+rVV10 was typically 30 to 50% narrower than HSE06's, which may itself be too wide."], "values": {"r²SCAN_gap_without_the_coupling_eV": 2.08, "r²SCAN_gap_with_the_coupling_eV": 2.06, "valence_top_at": "Γ", "conduction_bottom_at": "Γ", "valence_spin_splitting_meV": 0, "valence_spin_splitting_coefficient_α_eV_Å": 0, "conduction_spin_splitting_meV": 0, "conduction_spin_splitting_coefficient_α_eV_Å": 0}, "structure": {"cell": {"a": 7.256, "b": 4.159, "c": 9.306}, "sites": [["Au", "4c", 0.25, 0, 0.0829], ["Cl", "4d", 0.0675, 0.25, 0.25], ["F", "8e", 0.117, 0.2256, 0.9343]], "relaxed_in": "r²SCAN+rVV10", "starting_structure": "a calculated one from the Open Quantum Materials Database"}, "ground_state": {"method": "r²SCAN+rVV10", "program": "dft", "energy_above_hull_meV_per_atom": 0, "magnetic_order": "none"}, "notes_on_the_results": {"notes": ["Without the coupling, neither edge is a threefold level that lies clear of the other bands, so no split-off energy is given."]}, "run_times": {"this_property": ["r²SCAN single point, 2 runs (16 atoms): 8 s (36 k-points) and 36 s (144 k-points) on 4 vCPUs (Intel Xeon).", "r²SCAN single point with band energies (16 atoms, 36 k-points, bands at 67 k-points): 17 s on 16 vCPUs (Intel Xeon).", "r²SCAN single point with band energies (16 atoms, 36 k-points, bands at 4 k-points): 17 s on 4 vCPUs (Intel Xeon).", "r²SCAN+SOC single point with band energies (16 atoms, 36 k-points, with a search for the band edges over many further k-points): 18 s on 16 vCPUs (Intel Xeon).", "Together these used 13 vCPU-minutes."]}}